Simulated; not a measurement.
{"material": "amorphous Hf₀.₈Ti₀.₂O₂ on GaN", "family": "amorphous insulators on GaN and silicon carbide", "design": {"channel": "GaN", "host": "Hf", "guest": "Ti", "share": 0.2, "nitrogen": 0}, "what": "one cell of amorphous Hf₀.₈Ti₀.₂O₂", "formula": "Hf28Ti7O70", "method": "Quenched from the melt with the learned potential PET-MAD, which also gave the vibrations, and relaxed with its cell in r²SCAN (our DFT code). The gap with vibrations is from one snapshot, so its difference from the gap at rest is noisy. A gap is at Γ. It passes over one filled level for every 20 anions, and up to as many empty ones that are spread over fewer than ten atoms. The optical permittivity is from r²SCAN in VASP.", "check_against_measurements": {"summary": "Barriers for holes were compared with 18 photoemission values from three groups, mostly of simple oxides on GaN. A change of insulator within one group's values was 0.63 eV off, against 1.03 eV for predicting no change, but among the metal oxides alone it was hardly better than predicting no change. Barriers for electrons failed the same check (1.6 eV off, no better than no change), and oxynitrides, the interface's own dipole and the other properties are unchecked.", "properties": {"barrier for holes": {"bar": "missed, with an error in a change of 0.63 eV, where 0.5 was allowed and predicting no change gives 1.03", "least_change_taken_as_resolved": "0.65 eV"}}, "failed": {"barrier for electrons": "an error in a change of 1.63 eV, against a bar of 0.50 and 1.60 for predicting no change"}}, "known_limit": "Against 12 measured cases on GaN and SiC, ten of this method's conduction edges were within about 0.8 eV, as often high as low. MgO's was about 3 eV too low, and that of an oxide of Al and Ti 1.5 eV too high. So a change in the barrier for electrons between insulators was no better than predicting none.", "caveats": ["By our own rule, a cell is partly crystallised if its cations' strongest Bragg peak is over half a perfect crystal's. Glassy ones have 0.15 to 0.4 of it, and some lie between.", "The hybrid's gaps of these glasses can miss those of real films by about 2 eV either way. Silica's is 9.9 eV against a measured 8.9 (Afanas'ev and Stesmans, 2000), and MgO's barriers on GaN are 2.3 eV for holes and 0.1 for electrons, against a measured 1.2 and 2.8 (Supardan and colleagues, 2019)."], "quench_ps": 14.1, "partly_crystallised": false, "density_g_cm3": 7.93, "optical_permittivity_zz": 4.283, "gap_ev": {"r2scan": 3.86, "hse06": 5.079, "dielectric_dependent_pbe0": 5.688, "dielectric_dependent_pbe0_with_vibrations": 5.577}, "cations": {"Hf": {"anions_around": 6.643, "median_bond_angstrom": 2.112}, "Ti": {"anions_around": 5.429, "median_bond_angstrom": 1.943}}, "largest_force_left_ev_angstrom": 0.035, "structure_from_learned_potential": {"lattice_angstrom": [[11.053, 0.0, 0.0], [0.0, 11.053, 0.0], [0.0, 0.0, 11.053]], "sites_fractional": [["O", 0.3635, 0.753, 0.4602], ["O", 0.8946, 0.2364, 0.4572], ["O", 0.1235, 0.1926, 0.2743], ["O", 0.0993, 0.4395, 0.1228], ["O", 0.2569, 0.5006, 0.939], ["O", 0.743, 0.0931, 0.3153], ["O", 0.3809, 0.1027, 0.2808], ["Ti", 0.6899, 0.0258, 0.5299], ["Hf", 0.6447, 0.5838, 0.3806], ["O", 0.099, 0.7036, 0.2199], ["Hf", 0.9534, 0.4731, 0.7768], ["O", 0.8551, 0.0598, 0.6019], ["O", 0.2394, 0.8845, 0.8478], ["Ti", 0.4128, 0.4427, 0.2867], ["Ti", 0.3793, 0.1708, 0.8955], ["O", 0.5655, 0.9856, 0.3963], ["Hf", 0.2453, 0.1525, 0.4361], ["O", 0.8363, 0.6295, 0.4909], ["O", 0.0138, 0.6379, 0.7818], ["O", 0.4436, 0.6279, 0.788], ["Hf", 0.71, 0.5476, 0.9265], ["Hf", 0.6082, 0.0197, 0.9963], ["Hf", 0.8306, 0.0016, 0.786], ["O", 0.6465, 0.9097, 0.1337], ["O", 0.3645, 0.0496, 0.0165], ["O", 0.1305, 0.8649, 0.6531], ["Hf", 0.9539, 0.6628, 0.3383], ["O", 0.5972, 0.1586, 0.1324], ["O", 0.4078, 0.8628, 0.2016], ["O", 0.6463, 0.7541, 0.3011], ["Hf", 0.5327, 0.7411, 0.1442], ["O", 0.6001, 0.6698, 0.5406], ["O", 0.3584, 0.6896, 0.0714], ["O", 0.8907, 0.2309, 0.1056], ["Ti", 0.4074, 0.4789, 0.8411], ["O", 0.5448, 0.2725, 0.3631], ["Hf", 0.2993, 0.9357, 0.6774], ["O", 0.3688, 0.2526, 0.5442], ["O", 0.719, 0.3966, 0.0561], ["Hf", 0.0639, 0.8938, 0.2513], ["O", 0.1042, 0.087, 0.5623], ["O", 0.2734, 0.5246, 0.2514], ["O", 0.89, 0.8036, 0.2337], ["Ti", 0.9438, 0.1031, 0.0066], ["Hf", 0.7572, 0.7482, 0.6059], ["Hf", 0.8994, 0.4208, 0.1042], ["Hf", 0.5441, 0.3257, 0.5428], ["O", 0.7793, 0.0867, 0.954], ["O", 0.0353, 0.7949, 0.4287], ["O", 0.5412, 0.1889, 0.9137], ["Ti", 0.5575, 0.1318, 0.2933], ["O", 0.2626, 0.5426, 0.6133], ["Hf", 0.9839, 0.2161, 0.622], ["Hf", 0.4164, 0.637, 0.5861], ["O", 0.6578, 0.9147, 0.6419], ["O", 0.9654, 0.9421, 0.8965], ["O", 0.9009, 0.8462, 0.6895], ["O", 0.9813, 0.3882, 0.9376], ["O", 0.0423, 0.5151, 0.4012], ["O", 0.6291, 0.1699, 0.5822], ["O", 0.947, 0.3521, 0.2788], ["O", 0.5389, 0.4395, 0.9245], ["Hf", 0.2999, 0.8614, 0.0166], ["Hf", 0.0663, 0.8049, 0.8231], ["O", 0.7793, 0.4609, 0.7898], ["O", 0.4318, 0.8161, 0.6832], ["O", 0.9691, 0.0079, 0.3688], ["O", 0.6026, 0.6842, 0.9849], ["O", 0.3163, 0.318, 0.814], ["O", 0.1778, 0.9554, 0.1165], ["Hf", 0.873, 0.4204, 0.442], ["Ti", 0.5788, 0.3112, 0.0457], ["O", 0.8127, 0.5373, 0.2851], ["O", 0.1043, 0.1678, 0.0001], ["O", 0.694, 0.4236, 0.4771], ["O", 0.5287, 0.5766, 0.2358], ["O", 0.4786, 0.3686, 0.1517], ["O", 0.4792, 0.8733, 0.96], ["Hf", 0.2464, 0.1263, 0.141], ["O", 0.9495, 0.0177, 0.1483], ["O", 0.1413, 0.7412, 0.9846], ["Hf", 0.1382, 0.3926, 0.3051], ["O", 0.9337, 0.1574, 0.7888], ["Hf", 0.557, 0.7827, 0.8216], ["O", 0.7054, 0.687, 0.7724], ["O", 0.3021, 0.2642, 0.0343], ["O", 0.1051, 0.3405, 0.7479], ["O", 0.4715, 0.4949, 0.4432], ["O", 0.4597, 0.4281, 0.676], ["Hf", 0.199, 0.6061, 0.0914], ["Hf", 0.2591, 0.3686, 0.6354], ["Hf", 0.9172, 0.1629, 0.2827], ["Hf", 0.1588, 0.3392, 0.9363], ["O", 0.2063, 0.9656, 0.3502], ["Hf", 0.9934, 0.9307, 0.5391], ["O", 0.1424, 0.3051, 0.5014], ["O", 0.3506, 0.0829, 0.7663], ["O", 0.9312, 0.3988, 0.6121], ["O", 0.3042, 0.3183, 0.3308], ["O", 0.6761, 0.9212, 0.8588], ["Hf", 0.3818, 0.9074, 0.3745], ["O", 0.3455, 0.0189, 0.5216], ["Hf", 0.7526, 0.903, 0.2856], ["O", 0.8594, 0.5765, 0.0166], ["O", 0.7938, 0.8782, 0.4663]]}, "structure_after_r2scan": {"lattice_angstrom": [[10.898, -0.125, 0.073], [-0.125, 11.223, 0.191], [0.073, 0.191, 11.052]], "sites_fractional": [["O", 0.3648, 0.7549, 0.4568], ["O", 0.8943, 0.2338, 0.4546], ["O", 0.1249, 0.1946, 0.2716], ["O", 0.1021, 0.4355, 0.1193], ["O", 0.2636, 0.4996, 0.9373], ["O", 0.7428, 0.0934, 0.3084], ["O", 0.3824, 0.107, 0.2813], ["Ti", 0.6815, 0.0159, 0.5376], ["Hf", 0.6429, 0.5856, 0.3822], ["O", 0.1005, 0.7061, 0.2177], ["Hf", 0.957, 0.4732, 0.7678], ["O", 0.8512, 0.0563, 0.6052], ["O", 0.2311, 0.8977, 0.8509], ["Ti", 0.4132, 0.4479, 0.2869], ["Ti", 0.3828, 0.1723, 0.892], ["O", 0.5647, 0.9839, 0.3967], ["Hf", 0.2469, 0.1538, 0.4354], ["O", 0.8424, 0.6292, 0.5005], ["O", 0.015, 0.6377, 0.7754], ["O", 0.4559, 0.6249, 0.7816], ["Hf", 0.7109, 0.5553, 0.9287], ["Hf", 0.5998, 0.0225, 0.9968], ["Hf", 0.8344, 0.9985, 0.7909], ["O", 0.6475, 0.9128, 0.1323], ["O", 0.3743, 0.0501, 0.0179], ["O", 0.1315, 0.8662, 0.6516], ["Hf", 0.9587, 0.6613, 0.3435], ["O", 0.5935, 0.1601, 0.1301], ["O", 0.4049, 0.8663, 0.1996], ["O", 0.6418, 0.7574, 0.3045], ["Hf", 0.5321, 0.746, 0.1439], ["O", 0.6, 0.6663, 0.5434], ["O", 0.3563, 0.6929, 0.0753], ["O", 0.8952, 0.2292, 0.1021], ["Ti", 0.4111, 0.4779, 0.8344], ["O", 0.5538, 0.2697, 0.3661], ["Hf", 0.2995, 0.9408, 0.6804], ["O", 0.3677, 0.2485, 0.5456], ["O", 0.7203, 0.3932, 0.055], ["Hf", 0.0605, 0.8943, 0.2501], ["O", 0.1033, 0.0868, 0.56], ["O", 0.2698, 0.5237, 0.251], ["O", 0.8872, 0.8017, 0.2417], ["Ti", 0.9418, 0.1043, 0.0058], ["Hf", 0.7597, 0.7433, 0.6071], ["Hf", 0.9025, 0.4179, 0.0968], ["Hf", 0.5457, 0.3176, 0.5454], ["O", 0.7791, 0.086, 0.9552], ["O", 0.0349, 0.7971, 0.4295], ["O", 0.5454, 0.196, 0.9105], ["Ti", 0.5622, 0.1344, 0.2946], ["O", 0.2665, 0.539, 0.6193], ["Hf", 0.9833, 0.2136, 0.6197], ["Hf", 0.4157, 0.6446, 0.5872], ["O", 0.6431, 0.8992, 0.6455], ["O", 0.9633, 0.9337, 0.8996], ["O", 0.8999, 0.8465, 0.6909], ["O", 0.9844, 0.392, 0.932], ["O", 0.0414, 0.5093, 0.3983], ["O", 0.6241, 0.1591, 0.585], ["O", 0.9401, 0.3531, 0.2738], ["O", 0.5397, 0.4441, 0.9259], ["Hf", 0.2959, 0.8621, 0.0171], ["Hf", 0.0626, 0.804, 0.8213], ["O", 0.7823, 0.471, 0.7934], ["O", 0.4191, 0.813, 0.6866], ["O", 0.9661, 0.0072, 0.367], ["O", 0.605, 0.6904, 0.9868], ["O", 0.3147, 0.3157, 0.8139], ["O", 0.1751, 0.9568, 0.1124], ["Hf", 0.8693, 0.4154, 0.4407], ["Ti", 0.5752, 0.314, 0.0456], ["O", 0.8098, 0.5426, 0.2964], ["O", 0.1081, 0.1689, 0.9988], ["O", 0.6911, 0.425, 0.4836], ["O", 0.53, 0.5807, 0.2344], ["O", 0.4827, 0.372, 0.1573], ["O", 0.4761, 0.8716, 0.9583], ["Hf", 0.2499, 0.1232, 0.1408], ["O", 0.944, 0.017, 0.1494], ["O", 0.1417, 0.7368, 0.9794], ["Hf", 0.1375, 0.3898, 0.3043], ["O", 0.9403, 0.1514, 0.7911], ["Hf", 0.5583, 0.7889, 0.8189], ["O", 0.7074, 0.6922, 0.7784], ["O", 0.3099, 0.2617, 0.034], ["O", 0.1057, 0.3407, 0.7454], ["O", 0.4701, 0.4916, 0.4418], ["O", 0.4635, 0.4196, 0.6759], ["Hf", 0.1977, 0.6046, 0.0888], ["Hf", 0.2608, 0.3664, 0.6336], ["Hf", 0.9185, 0.1631, 0.2809], ["Hf", 0.1627, 0.3387, 0.9356], ["O", 0.2041, 0.9693, 0.3453], ["Hf", 0.9932, 0.9304, 0.5374], ["O", 0.1408, 0.3039, 0.5015], ["O", 0.363, 0.0843, 0.7646], ["O", 0.925, 0.3899, 0.6113], ["O", 0.3054, 0.3203, 0.3337], ["O", 0.6702, 0.9314, 0.8581], ["Hf", 0.3794, 0.9102, 0.3712], ["O", 0.3442, 0.0175, 0.5185], ["Hf", 0.752, 0.9047, 0.2865], ["O", 0.8607, 0.577, 0.0225], ["O", 0.7894, 0.8799, 0.471]]}, "run_times": ["r²SCAN and HSE06 on the channel's crystal in our DFT code (4 atoms): 11 s on 16 vCPUs (Intel Xeon).", "melt, quench and vibrations of the glass with PET-MAD, 6 runs (105 atoms): 1,038 to 2,885 s each on 4 vCPUs (AMD EPYC, Intel Xeon).", "r²SCAN relaxation of the glass in our DFT code, 6 runs (105 atoms): 262 to 854 s each on 16 vCPUs (AMD EPYC, Intel Xeon).", "levels of the glass in our DFT code, once with HSE06 and twice with dielectric-dependent PBE0, 6 runs (105 atoms): 416 to 771 s each on 16 vCPUs (AMD EPYC, Intel Xeon).", "melt and quench of the insulator on the channel with PET-MAD, 10 runs (282 atoms): 707 to 2,225 s each on 16 vCPUs (AMD EPYC, Intel Xeon).", "r²SCAN relaxation of the stack in our DFT code, 10 runs (372 atoms): 356 to 1,303 s each on 16 vCPUs (AMD EPYC, Intel Xeon)."]}